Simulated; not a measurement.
{"formula": "Sr5Ca3Mn3Ti5O24", "space_group": "P1", "property": "electric field gradients and quadrupole couplings", "method": {"name": "r²SCAN+U (U = 1.7 eV on Mn and 1.4 eV on Ti)", "program": "dft", "known_error": "In our tests on 74 crystals, none a known magnet or with a U, 83 quadrupole couplings lay typically 10% from the measured ones, but small ones can be far off, and in four salts with nearly degenerate d orbitals Fe's Mössbauer splittings were mostly 1.6 to 3 times too large."}, "notes": ["The gradients are for atoms at rest. Vzz is the tensor's principal value of largest size. A coupling is the size of eQVzz/h, for the isotope's tabulated quadrupole moment Q (Stone, IAEA, INDC(NDS)-0833, 2021). A site's number counts its element's sites in the structure's order.", "The gradients are those of the magnetic state, whose order, uneven filling of the orbitals or slight distortion can give a site a gradient or an asymmetry that the structure's symmetry forbids. Where it makes a site's atoms differ, the largest is given. An NQR line leaves out the hyperfine field of that order, which would split it.", "The remaining notes are on the crystal's structure and ground state.", "In our tests on oxides, the gap in r²SCAN with a U missed measured ones by 0.5 eV on average, and was about as often too wide as too narrow.", "r²SCAN+U can choose the wrong magnetic order, or give one to a crystal that really has none."], "caution": "Some of these results are doubtful; see the notes after them.", "structure": {"cell": {"a": 7.692, "b": 7.676, "c": 7.668, "alpha": 90, "beta": 90.01, "gamma": 89.88}, "sites": [["Sr", "1a", 0, 0, 0], ["Sr", "1a", 0.0058, -0.0099, 0.5029], ["Sr", "1a", 0.4952, -0.0131, 0.5029], ["Sr", "1a", 0.5009, 0.4938, 0.5028], ["Sr", "1a", 0.4882, 0.9961, 0.9996], ["Ca", "1a", 0.012, 0.4871, 0.5055], ["Ca", "1a", 0.0028, 0.5065, 1.0005], ["Ca", "1a", 0.4798, 0.5041, 0.9998], ["Mn", "1a", 0.2478, 0.2485, 0.7524], ["Mn", "1a", 0.2468, 0.7429, 0.7525], ["Mn", "1a", 0.2465, 0.7434, 0.2505], ["Ti", "1a", 0.2469, 0.2487, 0.2504], ["Ti", "1a", 0.7496, 0.249, 0.251], ["Ti", "1a", 0.7503, 0.2492, 0.7525], ["Ti", "1a", 0.7506, 0.7415, 0.251], ["Ti", "1a", 0.7505, 0.7418, 0.7524], ["O", "1a", 0.2242, 0.496, 0.7705], ["O", "1a", 0.2284, 0.7249, 0.5024], ["O", "1a", 0.2705, 0.2612, 0.5059], ["O", "1a", 0.223, 0.5002, 0.2363], ["O", "1a", 0.224, 0.2382, 0.9975], ["O", "1a", 0.2629, -0.0052, 0.7401], ["O", "1a", 0.2633, 0.7513, 0.0014], ["O", "1a", 0.2652, 0.9915, 0.262], ["O", "1a", 0.4945, 0.2691, 0.7809], ["O", "1a", 0.4924, 0.7236, 0.2599], ["O", "1a", 0.4919, 0.7271, 0.7436], ["O", "1a", 0.4983, 0.2728, 0.2235], ["O", "1a", 0.7341, -0.0044, 0.2188], ["O", "1a", 0.7378, -0.0045, 0.7841], ["O", "1a", 0.7806, 0.285, 0.001], ["O", "1a", 0.7358, 0.6989, 0.0014], ["O", "1a", 0.7232, 0.2155, 0.5023], ["O", "1a", 0.7753, 0.4963, 0.2938], ["O", "1a", 0.7704, 0.496, 0.7106], ["O", "1a", 0.7547, 0.7775, 0.5021], ["O", "1a", 1.001, 0.2303, 0.2767], ["O", "1a", 1.0047, 0.2346, 0.7247], ["O", "1a", 1.0024, 0.7567, 0.7687], ["O", "1a", 1.0022, 0.7621, 0.2342]], "relaxed_in": "r²SCAN+U (U = 1.7 eV on Mn and 1.4 eV on Ti)", "starting_structure": "a calculated one from the Materials Project"}, "values": {"sites": {"Sr1": {"Vzz_1e21_V_per_m2": -1.72, "asymmetry": 0.87, "isotope": "87Sr", "quadrupole_coupling_size_MHz": 12.7, "highest_NQR_line_MHz": 1.97}, "Sr2": {"Vzz_1e21_V_per_m2": -3.27, "asymmetry": 0.55, "isotope": "87Sr", "quadrupole_coupling_size_MHz": 24.1, "highest_NQR_line_MHz": 3.92}, "Sr3": {"Vzz_1e21_V_per_m2": -4.42, "asymmetry": 0.28, "isotope": "87Sr", "quadrupole_coupling_size_MHz": 32.6, "highest_NQR_line_MHz": 5.39}, "Sr4": {"Vzz_1e21_V_per_m2": -1.55, "asymmetry": 0.56, "isotope": "87Sr", "quadrupole_coupling_size_MHz": 11.4, "highest_NQR_line_MHz": 1.86}, "Sr5": {"Vzz_1e21_V_per_m2": 4.37, "asymmetry": 0.42, "isotope": "87Sr", "quadrupole_coupling_size_MHz": 32.3, "highest_NQR_line_MHz": 5.3}, "Ca1": {"Vzz_1e21_V_per_m2": 1.98, "asymmetry": 0.55, "isotope": "43Ca", "quadrupole_coupling_size_MHz": 1.95, "highest_NQR_line_MHz": 0.405}, "Ca2": {"Vzz_1e21_V_per_m2": -1.72, "asymmetry": 0.2, "isotope": "43Ca", "quadrupole_coupling_size_MHz": 1.7, "highest_NQR_line_MHz": 0.362}, "Ca3": {"Vzz_1e21_V_per_m2": -1.52, "asymmetry": 0.8, "isotope": "43Ca", "quadrupole_coupling_size_MHz": 1.5, "highest_NQR_line_MHz": 0.299}, "Mn1": {"Vzz_1e21_V_per_m2": 3.67, "asymmetry": 0.11, "Vzz_axis": "towards a neighbouring O", "isotope": "55Mn", "quadrupole_coupling_size_MHz": 29.3, "highest_NQR_line_MHz": 8.77}, "Mn2": {"Vzz_1e21_V_per_m2": -3.42, "asymmetry": 0.04, "Vzz_axis": "along a (towards a neighbouring O)", "isotope": "55Mn", "quadrupole_coupling_size_MHz": 27.3, "highest_NQR_line_MHz": 8.19}, "Mn3": {"Vzz_1e21_V_per_m2": 3.66, "asymmetry": 0.18, "Vzz_axis": "along c (towards a neighbouring O)", "isotope": "55Mn", "quadrupole_coupling_size_MHz": 29.2, "highest_NQR_line_MHz": 8.7}, "Ti1": {"Vzz_1e21_V_per_m2": -3.38, "asymmetry": 0.09, "isotope": "49Ti", "quadrupole_coupling_size_MHz": 20.2, "highest_NQR_line_MHz": 4.32}, "Ti2": {"Vzz_1e21_V_per_m2": 0.37, "asymmetry": 0.68, "isotope": "49Ti", "quadrupole_coupling_size_MHz": 2.19, "highest_NQR_line_MHz": 0.446}, "Ti3": {"Vzz_1e21_V_per_m2": 3.31, "asymmetry": 0.18, "isotope": "49Ti", "quadrupole_coupling_size_MHz": 19.7, "highest_NQR_line_MHz": 4.22}, "Ti4": {"Vzz_1e21_V_per_m2": 2.96, "asymmetry": 0.11, "isotope": "49Ti", "quadrupole_coupling_size_MHz": 17.7, "highest_NQR_line_MHz": 3.79}, "Ti5": {"Vzz_1e21_V_per_m2": 3.31, "asymmetry": 0.09, "isotope": "49Ti", "quadrupole_coupling_size_MHz": 19.8, "highest_NQR_line_MHz": 4.23}, "O1": {"Vzz_1e21_V_per_m2": 12.1, "asymmetry": 0.03, "isotope": "17O", "quadrupole_coupling_size_MHz": 7.51, "highest_NQR_line_MHz": 2.25}, "O2": {"Vzz_1e21_V_per_m2": 12.1, "asymmetry": 0.09, "isotope": "17O", "quadrupole_coupling_size_MHz": 7.47, "highest_NQR_line_MHz": 2.24}, "O3": {"Vzz_1e21_V_per_m2": 7.42, "asymmetry": 0.21, "isotope": "17O", "quadrupole_coupling_size_MHz": 4.6, "highest_NQR_line_MHz": 1.37}, "O4": {"Vzz_1e21_V_per_m2": 7.24, "asymmetry": 0.12, "isotope": "17O", "quadrupole_coupling_size_MHz": 4.48, "highest_NQR_line_MHz": 1.34}, "O5": {"Vzz_1e21_V_per_m2": 7.37, "asymmetry": 0.15, "isotope": "17O", "quadrupole_coupling_size_MHz": 4.56, "highest_NQR_line_MHz": 1.36}, "O6": {"Vzz_1e21_V_per_m2": 12.4, "asymmetry": 0.02, "isotope": "17O", "quadrupole_coupling_size_MHz": 7.69, "highest_NQR_line_MHz": 2.31}, "O7": {"Vzz_1e21_V_per_m2": 12.5, "asymmetry": 0.04, "isotope": "17O", "quadrupole_coupling_size_MHz": 7.75, "highest_NQR_line_MHz": 2.32}, "O8": {"Vzz_1e21_V_per_m2": 7.5, "asymmetry": 0.09, "isotope": "17O", "quadrupole_coupling_size_MHz": 4.64, "highest_NQR_line_MHz": 1.39}, "O9": {"Vzz_1e21_V_per_m2": 7.32, "asymmetry": 0.12, "isotope": "17O", "quadrupole_coupling_size_MHz": 4.53, "highest_NQR_line_MHz": 1.35}, "O10": {"Vzz_1e21_V_per_m2": 7.56, "asymmetry": 0.12, "isotope": "17O", "quadrupole_coupling_size_MHz": 4.68, "highest_NQR_line_MHz": 1.4}, "O11": {"Vzz_1e21_V_per_m2": 7.62, "asymmetry": 0.13, "isotope": "17O", "quadrupole_coupling_size_MHz": 4.71, "highest_NQR_line_MHz": 1.41}, "O12": {"Vzz_1e21_V_per_m2": 1.61, "asymmetry": 0.29, "isotope": "17O", "quadrupole_coupling_size_MHz": 0.995, "highest_NQR_line_MHz": 0.294}, "O13": {"Vzz_1e21_V_per_m2": 2.09, "asymmetry": 0.35, "isotope": "17O", "quadrupole_coupling_size_MHz": 1.29, "highest_NQR_line_MHz": 0.379}, "O14": {"Vzz_1e21_V_per_m2": 2.05, "asymmetry": 0.42, "isotope": "17O", "quadrupole_coupling_size_MHz": 1.27, "highest_NQR_line_MHz": 0.369}, "O15": {"Vzz_1e21_V_per_m2": 1.61, "asymmetry": 0.42, "isotope": "17O", "quadrupole_coupling_size_MHz": 0.998, "highest_NQR_line_MHz": 0.29}, "O16": {"Vzz_1e21_V_per_m2": 1.55, "asymmetry": 0.2, "isotope": "17O", "quadrupole_coupling_size_MHz": 0.958, "highest_NQR_line_MHz": 0.285}, "O17": {"Vzz_1e21_V_per_m2": 2.2, "asymmetry": 0.79, "isotope": "17O", "quadrupole_coupling_size_MHz": 1.36, "highest_NQR_line_MHz": 0.373}, "O18": {"Vzz_1e21_V_per_m2": 1.84, "asymmetry": 0.51, "isotope": "17O", "quadrupole_coupling_size_MHz": 1.14, "highest_NQR_line_MHz": 0.327}, "O19": {"Vzz_1e21_V_per_m2": 1.83, "asymmetry": 0.67, "isotope": "17O", "quadrupole_coupling_size_MHz": 1.14, "highest_NQR_line_MHz": 0.317}, "O20": {"Vzz_1e21_V_per_m2": 2.13, "asymmetry": 0.88, "isotope": "17O", "quadrupole_coupling_size_MHz": 1.32, "highest_NQR_line_MHz": 0.356}, "O21": {"Vzz_1e21_V_per_m2": 1.89, "asymmetry": 0.64, "isotope": "17O", "quadrupole_coupling_size_MHz": 1.17, "highest_NQR_line_MHz": 0.328}, "O22": {"Vzz_1e21_V_per_m2": 7.9, "asymmetry": 0.14, "isotope": "17O", "quadrupole_coupling_size_MHz": 4.89, "highest_NQR_line_MHz": 1.46}, "O23": {"Vzz_1e21_V_per_m2": 7.36, "asymmetry": 0.13, "isotope": "17O", "quadrupole_coupling_size_MHz": 4.55, "highest_NQR_line_MHz": 1.36}, "O24": {"Vzz_1e21_V_per_m2": 7.45, "asymmetry": 0.2, "isotope": "17O", "quadrupole_coupling_size_MHz": 4.61, "highest_NQR_line_MHz": 1.37}}}, "ground_state": {"method": "r²SCAN+U", "program": "dft", "energy_above_hull_meV_per_atom": 21, "magnetic_order": "ferrimagnetic", "kind_of_order_is_decided_in_this_method": false}, "notes_on_the_results": {"notes": ["By Löwdin's projections, Mn1's d orbitals hold 4.97 electrons, and dxy + dx²−y² − (dxz + dyz)/2 − dz² is +0.04, with z along the axis of Vzz; Mn2's d orbitals hold 4.97 electrons, and dxy + dx²−y² − (dxz + dyz)/2 − dz² is −0.03, with z along the axis of Vzz; Mn3's d orbitals hold 4.97 electrons, and dxy + dx²−y² − (dxz + dyz)/2 − dz² is +0.04, with z along the axis of Vzz. These counts move charge from anions to cations, so they compare only between sites with like neighbours, and to about 0.03 electron. A positive imbalance makes Vzz more positive, but uneven p orbitals, which aren't counted, often outweigh it.", "Where the asymmetry is near 1, Vzz's sign and axis say little.", "The remaining notes are on the crystal's structure and ground state.", "The crystal's relaxation moved far from the starting structure.", "The magnetic order is undecided, since the lowest states are too close to rank with confidence."]}, "run_times": {"this_property": ["r²SCAN+U single point with electric field gradients (40 atoms, 96 k-points, spin-polarised): 4.0 min on 16 vCPUs (AMD EPYC).", "r²SCAN+U single point (40 atoms, 96 k-points, spin-polarised): 3.8 min on 16 vCPUs (AMD EPYC).", "Together these used 2.1 vCPU-hours."]}}